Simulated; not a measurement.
{"series": "AlN with 2n Ca on cation sites and n Ta on cation sites, in a cell of 48 formula units, stress-free", "what_changes": "the number n", "about": "These values are gathered from the members' own records, and the series may have further members that aren't given here. A pair of members is compared in the methods that have both. The methods disagree on it if two put it in opposite orders, each by more than any stated margin, and it's otherwise too close to tell if one is within that margin. Signs are counted likewise. A percentage is null where the mean size is within the margin. Agreement between methods doesn't show that they're right.", "quantities": [{"quantity": "the rock salt phase's energy over the wurtzite phase's, in meV per formula unit", "methods_and_checks": ["DFT, from structures that the learned potential PET-MAD proposed. Each semilocal functional has its own relaxations, and any other method is a single point on those of r²SCAN+rVV10. Rock salt's cations are always quasi-random. The nearest checks against measurements follow, for r²SCAN+rVV10. The dopant's share past which rock salt is lower than wurtzite, against where it first appears in films: 33% off on 4 values (mark 25%). This missed our marks. It's 49% against 35 to 40% in AlScN, 37% against 58% in ZnMgO, and 19% against 30% in AlCrN."], "members": [{"member": "n = 0 (Al48N48)", "r²SCAN+rVV10": 300.9, "r²SCAN": 342.2, "PBEsol": 208.7, "LDA": 194.0, "HSE06": 290.4, "RPA@r²SCAN": 313.4}, {"member": "n = 1 (Al45Ca2TaN48)", "r²SCAN+rVV10": 295.5, "r²SCAN": 337.8, "PBEsol": 201.5, "LDA": 186.9, "HSE06": 288.8}, {"member": "n = 2 (Al42Ca4Ta2N48)", "r²SCAN+rVV10": 316.3, "r²SCAN": 359.5, "PBEsol": 220.3, "LDA": 205.5, "HSE06": 314.4}, {"member": "n = 4 (Al36Ca8Ta4N48)", "r²SCAN+rVV10": 259.4, "r²SCAN": 301.7, "PBEsol": 175.4, "LDA": 158.4, "HSE06": 267.1}, {"member": "n = 6 (Al30Ca12Ta6N48)", "note": "Its own record lists a doubt. In r²SCAN, the rock salt phase distorted past our own limit of 0.40 Å rms.", "r²SCAN+rVV10": 179.1, "PBEsol": 124.8, "LDA": 107.4, "HSE06": 193.2}, {"member": "n = 8 (Al24Ca16Ta8N48)", "r²SCAN+rVV10": 53.8, "r²SCAN": 88.1, "PBEsol": 12.5, "LDA": -7.5, "HSE06": 71.6}], "agreement": {"margin": 2.0, "all methods": {"on_each_member's_sign": {"agree": 5, "disagree": 1}, "on_each_pair's_order": {"agree": 14, "disagree": 0, "too_close_to_tell": 1}}, "PBEsol against r²SCAN+rVV10": {"on_each_member's_sign": {"agree": 6, "disagree": 0}, "on_each_pair's_order": {"agree": 15, "disagree": 0}, "mean_difference": -77.0, "mean_absolute_difference_as_percent_of_the_mean_size": 32.9, "mean_absolute_difference_in_changes_between_members_as_percent_of_their_mean_size": 23.4}, "LDA against r²SCAN+rVV10": {"on_each_member's_sign": {"agree": 5, "disagree": 1}, "on_each_pair's_order": {"agree": 15, "disagree": 0}, "mean_difference": -93.4, "mean_absolute_difference_as_percent_of_the_mean_size": 39.9, "mean_absolute_difference_in_changes_between_members_as_percent_of_their_mean_size": 21.2}, "HSE06 against r²SCAN+rVV10": {"on_each_member's_sign": {"agree": 6, "disagree": 0}, "on_each_pair's_order": {"agree": 14, "disagree": 0, "too_close_to_tell": 1}, "mean_difference": 3.42, "mean_absolute_difference_as_percent_of_the_mean_size": 4.2, "mean_absolute_difference_in_changes_between_members_as_percent_of_their_mean_size": 12.5}, "r²SCAN against r²SCAN+rVV10": {"on_each_member's_sign": {"agree": 5, "disagree": 0}, "on_each_pair's_order": {"agree": 10, "disagree": 0}, "mean_difference": 40.7, "mean_absolute_difference_as_percent_of_the_mean_size": 16.6, "mean_absolute_difference_in_changes_between_members_as_percent_of_their_mean_size": 3.3}}}, {"quantity": "the wurtzite phase's gap, in eV", "methods_and_checks": ["DFT, from structures that the learned potential PET-MAD proposed. Each semilocal functional has its own relaxations, and any other method is a single point on those of r²SCAN+rVV10. The gap counts a defect's level. The nearest checks against measurements follow. The HSE06 gap, against AlScN, AlBN, AlYN and ZnMgO films: 12% off on 13 values (mark 10%); the changes are 39% off; 7 of 8 go the right way. This missed our marks."], "members": [{"member": "n = 0 (Al48N48)", "r²SCAN+rVV10": 4.89, "r²SCAN": 4.9, "PBEsol": 4.11, "LDA": 4.42, "HSE06": 5.63, "G₀W₀@r²SCAN": 6.42}, {"member": "n = 1 (Al45Ca2TaN48)", "r²SCAN+rVV10": 3.08, "r²SCAN": 3.09, "PBEsol": 2.69, "LDA": 2.66, "HSE06": 4.03}, {"member": "n = 2 (Al42Ca4Ta2N48)", "r²SCAN+rVV10": 2.86, "r²SCAN": 2.88, "PBEsol": 2.47, "LDA": 2.44, "HSE06": 3.78}, {"member": "n = 4 (Al36Ca8Ta4N48)", "r²SCAN+rVV10": 2.0, "r²SCAN": 2.01, "PBEsol": 1.69, "LDA": 1.67, "HSE06": 2.81}, {"member": "n = 6 (Al30Ca12Ta6N48)", "r²SCAN+rVV10": 2.05, "r²SCAN": 2.06, "PBEsol": 1.75, "LDA": 1.72, "HSE06": 2.88}, {"member": "n = 8 (Al24Ca16Ta8N48)", "r²SCAN+rVV10": 1.82, "r²SCAN": 1.85, "PBEsol": 1.55, "LDA": 1.5, "HSE06": 2.56}], "agreement": {"margin": 0.03, "all methods": {"on_each_member's_sign": {"agree": 6, "disagree": 0}, "on_each_pair's_order": {"agree": 15, "disagree": 0}}, "r²SCAN against r²SCAN+rVV10": {"on_each_member's_sign": {"agree": 6, "disagree": 0}, "on_each_pair's_order": {"agree": 15, "disagree": 0}, "mean_difference": 0.015, "mean_absolute_difference_as_percent_of_the_mean_size": 0.5, "mean_absolute_difference_in_changes_between_members_as_percent_of_their_mean_size": 0.7}, "PBEsol against r²SCAN+rVV10": {"on_each_member's_sign": {"agree": 6, "disagree": 0}, "on_each_pair's_order": {"agree": 15, "disagree": 0}, "mean_difference": -0.407, "mean_absolute_difference_as_percent_of_the_mean_size": 14.6, "mean_absolute_difference_in_changes_between_members_as_percent_of_their_mean_size": 14.9}, "LDA against r²SCAN+rVV10": {"on_each_member's_sign": {"agree": 6, "disagree": 0}, "on_each_pair's_order": {"agree": 15, "disagree": 0}, "mean_difference": -0.382, "mean_absolute_difference_as_percent_of_the_mean_size": 13.7, "mean_absolute_difference_in_changes_between_members_as_percent_of_their_mean_size": 5.7}, "HSE06 against r²SCAN+rVV10": {"on_each_member's_sign": {"agree": 6, "disagree": 0}, "on_each_pair's_order": {"agree": 15, "disagree": 0}, "mean_difference": 0.832, "mean_absolute_difference_as_percent_of_the_mean_size": 29.9, "mean_absolute_difference_in_changes_between_members_as_percent_of_their_mean_size": 8.3}}}, {"quantity": "the barrier to uniform reversal by the layered hexagonal structure, in meV per formula unit", "methods_and_checks": ["DFT, from structures that the learned potential PET-MAD proposed. Each semilocal functional has its own relaxations, and any other method is a single point on those of r²SCAN+rVV10. A barrier is its top over the starting state, so it leaves out the larger climb from any lower structure on the way. Barriers have no measured values. The nearest checks against measurements follow, for r²SCAN+rVV10. The steepest slope of a uniform reversal's energy against its polarisation, in stress-free cells, against alloy films' coercive fields: 4.0 times as large on 9 values (mark 50%). This missed our marks. In clamped AlScN it's 6 times. Films switch by nuclei and moving walls. That slope's relative changes, against those of coercive fields: the changes are 39% off; 12 of 14 go the right way. This met our marks."], "members": [{"member": "n = 0 (Al48N48)", "r²SCAN+rVV10": 226.2, "r²SCAN": 234.8, "PBEsol": 194.5, "LDA": 194.1, "HSE06": 223.6, "RPA@r²SCAN": 243.0}, {"member": "n = 1 (Al45Ca2TaN48)", "r²SCAN+rVV10": 205.1, "r²SCAN": 214.2, "PBEsol": 170.5, "LDA": 168.5, "HSE06": 202.5}, {"member": "n = 2 (Al42Ca4Ta2N48)", "r²SCAN+rVV10": 188.1, "r²SCAN": 197.8, "PBEsol": 151.7, "LDA": 148.3, "HSE06": 186.0}, {"member": "n = 4 (Al36Ca8Ta4N48)", "r²SCAN+rVV10": 205.3, "r²SCAN": 215.8, "PBEsol": 161.1, "LDA": 154.3, "HSE06": 205.7}, {"member": "n = 6 (Al30Ca12Ta6N48)", "r²SCAN+rVV10": 163.9, "r²SCAN": 175.1, "PBEsol": 121.9, "LDA": 111.9, "HSE06": 166.3}, {"member": "n = 8 (Al24Ca16Ta8N48)", "note": "No value, as the reversed state had 2 of its 24 columns turn back."}], "agreement": {"margin": 2.0, "all methods": {"on_each_member's_sign": {"agree": 5, "disagree": 0}, "on_each_pair's_order": {"agree": 9, "disagree": 1}}, "r²SCAN against r²SCAN+rVV10": {"on_each_member's_sign": {"agree": 5, "disagree": 0}, "on_each_pair's_order": {"agree": 9, "disagree": 0, "too_close_to_tell": 1}, "mean_difference": 9.82, "mean_absolute_difference_as_percent_of_the_mean_size": 5.0, "mean_absolute_difference_in_changes_between_members_as_percent_of_their_mean_size": 4.7}, "PBEsol against r²SCAN+rVV10": {"on_each_member's_sign": {"agree": 5, "disagree": 0}, "on_each_pair's_order": {"agree": 9, "disagree": 0, "too_close_to_tell": 1}, "mean_difference": -37.8, "mean_absolute_difference_as_percent_of_the_mean_size": 19.1, "mean_absolute_difference_in_changes_between_members_as_percent_of_their_mean_size": 22.8}, "LDA against r²SCAN+rVV10": {"on_each_member's_sign": {"agree": 5, "disagree": 0}, "on_each_pair's_order": {"agree": 9, "disagree": 0, "too_close_to_tell": 1}, "mean_difference": -42.3, "mean_absolute_difference_as_percent_of_the_mean_size": 21.4, "mean_absolute_difference_in_changes_between_members_as_percent_of_their_mean_size": 38.2}, "HSE06 against r²SCAN+rVV10": {"on_each_member's_sign": {"agree": 5, "disagree": 0}, "on_each_pair's_order": {"agree": 9, "disagree": 0, "too_close_to_tell": 1}, "mean_difference": -0.9, "mean_absolute_difference_as_percent_of_the_mean_size": 1.0, "mean_absolute_difference_in_changes_between_members_as_percent_of_their_mean_size": 9.2}}}, {"quantity": "the barrier on the lowest free path found, in meV per formula unit", "methods_and_checks": ["DFT, from structures that the learned potential PET-MAD proposed. Each semilocal functional has its own relaxations, and any other method is a single point on those of r²SCAN+rVV10. A barrier is its top over the starting state, so it leaves out the larger climb from any lower structure on the way. On a free path the rows of atoms needn't reverse in step, so its barrier depends on the cell's size. The main method is r²SCAN+rVV10. The other methods have only the saddle that is highest in the main one. Barriers have no measured values. The nearest checks against measurements follow, for r²SCAN+rVV10. The steepest slope of a uniform reversal's energy against its polarisation, in stress-free cells, against alloy films' coercive fields: 4.0 times as large on 9 values (mark 50%). This missed our marks. In clamped AlScN it's 6 times. Films switch by nuclei and moving walls. That slope's relative changes, against those of coercive fields: the changes are 39% off; 12 of 14 go the right way. This met our marks."], "members": [{"member": "n = 0 (Al48N48)", "r²SCAN+rVV10": 95.0, "r²SCAN": 91.4, "PBEsol": 92.5, "LDA": 96.0, "HSE06": 92.0}, {"member": "n = 1 (Al45Ca2TaN48)", "r²SCAN+rVV10": 86.3, "r²SCAN": 82.0, "PBEsol": 84.2, "LDA": 88.2, "HSE06": 82.1}, {"member": "n = 2 (Al42Ca4Ta2N48)", "r²SCAN+rVV10": 70.1, "r²SCAN": 67.4, "PBEsol": 67.7, "LDA": 70.3, "HSE06": 67.0}, {"member": "n = 4 (Al36Ca8Ta4N48)", "r²SCAN+rVV10": 70.7, "r²SCAN": 67.8, "PBEsol": 67.6, "LDA": 70.3, "HSE06": 68.1}, {"member": "n = 6 (Al30Ca12Ta6N48)", "r²SCAN+rVV10": 52.3, "r²SCAN": 49.3, "PBEsol": 50.3, "LDA": 53.7, "HSE06": 51.1}, {"member": "n = 8 (Al24Ca16Ta8N48)", "note": "No value, for a reason that its own record gives."}], "agreement": {"margin": 2.0, "all methods": {"on_each_member's_sign": {"agree": 5, "disagree": 0}, "on_each_pair's_order": {"agree": 9, "disagree": 0, "too_close_to_tell": 1}}, "r²SCAN against r²SCAN+rVV10": {"on_each_member's_sign": {"agree": 5, "disagree": 0}, "on_each_pair's_order": {"agree": 9, "disagree": 0, "too_close_to_tell": 1}, "mean_difference": -3.3, "mean_absolute_difference_as_percent_of_the_mean_size": 4.4, "mean_absolute_difference_in_changes_between_members_as_percent_of_their_mean_size": 3.8}, "PBEsol against r²SCAN+rVV10": {"on_each_member's_sign": {"agree": 5, "disagree": 0}, "on_each_pair's_order": {"agree": 9, "disagree": 0, "too_close_to_tell": 1}, "mean_difference": -2.42, "mean_absolute_difference_as_percent_of_the_mean_size": 3.2, "mean_absolute_difference_in_changes_between_members_as_percent_of_their_mean_size": 2.6}, "LDA against r²SCAN+rVV10": {"on_each_member's_sign": {"agree": 5, "disagree": 0}, "on_each_pair's_order": {"agree": 9, "disagree": 0, "too_close_to_tell": 1}, "mean_difference": 0.82, "mean_absolute_difference_as_percent_of_the_mean_size": 1.3, "mean_absolute_difference_in_changes_between_members_as_percent_of_their_mean_size": 5.7}, "HSE06 against r²SCAN+rVV10": {"on_each_member's_sign": {"agree": 5, "disagree": 0}, "on_each_pair's_order": {"agree": 9, "disagree": 0, "too_close_to_tell": 1}, "mean_difference": -2.82, "mean_absolute_difference_as_percent_of_the_mean_size": 3.8, "mean_absolute_difference_in_changes_between_members_as_percent_of_their_mean_size": 6.4}}}, {"quantity": "the polarisation that reverses by the layered hexagonal structure, in μC/cm²", "methods_and_checks": ["DFT, from structures that the learned potential PET-MAD proposed. Each semilocal functional has its own relaxations, and any other method is a single point on those of r²SCAN+rVV10. The nearest checks against measurements follow, for r²SCAN+rVV10. The polarisation, against the remanent one of AlScN, AlBN, AlYN, AlGdN, GaScN and ZnMgO films: 7% off on 15 values (mark 10%); the changes are 37% off; 6 of 6 go the right way. This met our marks."], "members": [{"member": "n = 0 (Al48N48)", "r²SCAN+rVV10": 135.0, "r²SCAN": 134.7, "PBEsol": 133.8, "LDA": 136.0}, {"member": "n = 1 (Al45Ca2TaN48)", "r²SCAN+rVV10": 130.9, "r²SCAN": 130.7, "PBEsol": 129.8, "LDA": 131.8}, {"member": "n = 2 (Al42Ca4Ta2N48)", "r²SCAN+rVV10": 125.7, "r²SCAN": 125.6, "PBEsol": 124.6, "LDA": 126.4}, {"member": "n = 4 (Al36Ca8Ta4N48)", "r²SCAN+rVV10": 122.5, "r²SCAN": 122.4, "PBEsol": 121.4, "LDA": 122.9}, {"member": "n = 6 (Al30Ca12Ta6N48)", "r²SCAN+rVV10": 115.0, "r²SCAN": 115.7, "PBEsol": 113.6, "LDA": 113.9}, {"member": "n = 8 (Al24Ca16Ta8N48)", "note": "No value, as the reversed state had 2 of its 24 columns turn back."}], "agreement": {"margin": 0.3, "all methods": {"on_each_member's_sign": {"agree": 5, "disagree": 0}, "on_each_pair's_order": {"agree": 10, "disagree": 0}}, "r²SCAN against r²SCAN+rVV10": {"on_each_member's_sign": {"agree": 5, "disagree": 0}, "on_each_pair's_order": {"agree": 10, "disagree": 0}, "mean_difference": 0.0, "mean_absolute_difference_as_percent_of_the_mean_size": 0.2, "mean_absolute_difference_in_changes_between_members_as_percent_of_their_mean_size": 4.3}, "PBEsol against r²SCAN+rVV10": {"on_each_member's_sign": {"agree": 5, "disagree": 0}, "on_each_pair's_order": {"agree": 10, "disagree": 0}, "mean_difference": -1.18, "mean_absolute_difference_as_percent_of_the_mean_size": 0.9, "mean_absolute_difference_in_changes_between_members_as_percent_of_their_mean_size": 1.4}, "LDA against r²SCAN+rVV10": {"on_each_member's_sign": {"agree": 5, "disagree": 0}, "on_each_pair's_order": {"agree": 10, "disagree": 0}, "mean_difference": 0.38, "mean_absolute_difference_as_percent_of_the_mean_size": 0.7, "mean_absolute_difference_in_changes_between_members_as_percent_of_their_mean_size": 9.7}}}]}